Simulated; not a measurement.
{"formula": "La8InBi5", "space_group": "I-4", "property": "Bader charges", "method": {"name": "r²SCAN+rVV10, with Bader's analysis of the density", "program": "our DFT code", "known_error": "In our tests on over 100 crystals, our DFT code's and VASP's mean charges of an element differed by 0.01 e in the median, and by about 0.3 e at most, in perchlorates, where our DFT code's match a calculation with all the electrons."}, "notes": ["A Bader charge is not an oxidation state: in a salt it's usually smaller, and in an alloy it also counts how the atoms share the space.", "Our own script averages the atoms' charges, and gives any maximum of the density on a bond between two like atoms of a non-metal or metalloid to those atoms.", "Electrons between the atoms, as in an electride, count as an atom's unless the density has a maximum there.", "The values leave out spin–orbit coupling."], "caution": "The crystal's structure or ground state is in some doubt; see the notes after the results.", "structure": {"cell": {"a": 9.833, "c": 9.887}, "sites": [["La", "8g", 0.0698, 0.3168, 0.9462], ["La", "8g", 0.0706, 0.1779, 0.3015], ["In", "2a", 0, 0, 0], ["Bi", "2c", 0, 0.5, 0.25], ["Bi", "8g", 0.1236, 0.25, 0.6238]], "relaxed_in": "r²SCAN+rVV10", "starting_structure": "a calculated one from the Alexandria database"}, "values": {"mean_charges_e": {"La": 1.28, "In": -1.84, "Bi": -1.68}, "mean_basin_volumes_Å3": {"La": 26.8, "In": 42.4, "Bi": 44.2}}, "ground_state": {"method": "r²SCAN+rVV10", "program": "our DFT code", "energy_above_hull_meV_per_atom": 20, "magnetic_order": "ferromagnetic"}, "notes_on_the_results": {"notes": ["The remaining notes are on the crystal's structure and ground state.", "DFT often gives a metal weak moments that the real one lacks, so this one's may not be real."]}, "run_times": {"this_property": ["Our DFT code, r²SCAN+rVV10 single point with Bader charges (14 atoms, 192 k-points, spin-polarised): 1.8 min on 16 vCPUs (AMD EPYC)."]}}